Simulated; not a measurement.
{"material": "amorphous Pd₈₀Si₂₀", "nominal_atomic_percent": {"Pd": 80.0, "Si": 20.0}, "how_its_cells_were_made": "The learned potential PET-MAD-S 1.6 cooled 6 melts of about 100 atoms (starting temperature 1700 to 2000 K) at 19 to 22 K/ps, with its pressure corrected to DFT's, to 45% of their starting temperature, and then to 300 K in a few ps. VASP, in r²SCAN at one k-point, without spin, then relaxed each glass's atoms and volume at 0 K. So fast a quench leaves more disorder than a real glass has, and the composition may really crystallise or unmix.", "cell": "Number 3 of 6. One cell's values scatter about the glass's.", "atoms_in_the_cell": {"Pd": 80, "Si": 20}, "structure": {"method": "A learned potential's quench, relaxed in r²SCAN by VASP.", "cubic_cell_side_angstrom": 11.391, "positions_angstrom": {"Pd": [[0.17, 2.47, 8.88], [4.08, 0.44, 9.45], [10.41, 10.35, 0.51], [2.18, 3.3, 10.66], [3.71, 5.44, 0.38], [1.77, 5.81, 2.19], [4.76, 3.02, 9.07], [8.81, 1.66, 7.37], [0.14, 8.54, 10.15], [7.68, 7.73, 8.44], [6.16, 4.52, 11.02], [4.86, 9.71, 4.39], [9.83, 7.92, 6.51], [9.79, 11.28, 2.95], [10.62, 2.63, 2.82], [6.39, 7.5, 3.58], [11.24, 9.21, 4.22], [8.69, 4.07, 6.08], [8.75, 1.68, 4.7], [6.34, 2.95, 6.7], [11.28, 11.15, 9.47], [5.05, 10.2, 7.35], [10.7, 3.78, 11.05], [4.14, 5.83, 3.48], [9.25, 8.36, 2.15], [5.78, 7.18, 10.41], [0.04, 0.34, 5.07], [1.47, 7.2, 8.2], [1.63, 1.29, 3.07], [6.15, 5.51, 5.55], [10.38, 5.34, 1.87], [8.68, 6.32, 4.54], [1.66, 0.7, 7.5], [2.83, 5.94, 5.97], [5.71, 3.91, 2.32], [9.0, 10.6, 5.77], [6.48, 0.39, 5.59], [3.34, 1.1, 0.73], [3.03, 8.71, 6.53], [3.31, 5.44, 9.07], [7.09, 1.38, 2.4], [0.37, 9.64, 7.14], [0.03, 6.53, 4.07], [2.42, 8.0, 4.0], [8.85, 10.32, 8.47], [2.59, 10.97, 5.14], [7.77, 6.01, 1.77], [0.38, 1.39, 0.56], [9.24, 3.96, 8.72], [4.53, 1.06, 3.53], [3.83, 7.9, 1.71], [6.56, 8.62, 1.18], [0.69, 8.2, 1.6], [2.96, 10.29, 2.52], [2.89, 7.85, 10.6], [6.95, 8.69, 6.01], [7.39, 10.19, 3.46], [6.72, 5.11, 8.41], [6.6, 0.84, 8.45], [7.77, 10.88, 0.59], [4.16, 1.37, 6.73], [2.42, 9.84, 8.89], [6.49, 9.93, 9.79], [0.96, 5.94, 10.96], [9.05, 1.34, 10.14], [2.33, 3.53, 7.26], [4.44, 10.05, 0.12], [11.15, 2.71, 6.15], [11.3, 5.4, 6.61], [1.38, 4.0, 4.33], [5.05, 7.12, 7.57], [8.19, 3.9, 3.36], [10.38, 6.47, 8.97], [6.09, 1.52, 11.14], [8.71, 8.55, 10.75], [4.14, 3.5, 4.94], [1.73, 10.34, 0.09], [3.07, 3.38, 2.24], [8.29, 3.3, 0.69], [8.52, 5.77, 10.66]], "Si": [[0.85, 4.79, 8.84], [10.63, 0.35, 7.29], [1.88, 0.93, 10.0], [2.2, 1.92, 5.36], [5.54, 10.8, 2.04], [8.67, 6.01, 7.29], [0.91, 7.64, 5.93], [5.56, 6.37, 1.5], [4.56, 4.58, 7.18], [0.87, 3.73, 1.44], [0.62, 10.59, 2.3], [10.36, 4.4, 4.44], [4.67, 7.49, 5.21], [9.32, 1.26, 1.1], [8.86, 8.63, 4.46], [7.28, 2.9, 9.5], [6.38, 2.51, 4.37], [4.52, 8.81, 9.19], [4.42, 3.11, 0.27], [10.3, 7.11, 0.25]]}}, "density": {"method": "The volume that VASP's r²SCAN gave after the learned potential's quench.", "known_error": "Against 31 measured amorphous metals it was 3% high on average, and its root-mean-square error in a change was 9%.", "g_per_cm3": 10.2}, "resistivity": {"method": "Calculated by the Kubo–Greenwood formula, in r²SCAN without spin, by our plane-wave PAW DFT code, at 500 eV on a shifted 3×3×3 mesh. The formula's delta function is broadened to a half-width of 0.1 eV at 1/e of its height. The conductivity is averaged over the axes. The structure is VASP's relaxed one, with no thermal motion, so the temperature enters only by the Fermi function. Spin–orbit coupling, localisation beyond the cell, and a real sample's impurities, voids and surfaces are left out.", "known_error": "It narrowly missed our bar on 93 measured amorphous metals with under 40% of Mn, Fe and Co. It was about 10% low on average, and the root-mean-square error of the logarithm was 26% (32% among films), against 53% for one constant. By a split made afterwards, the 71 that are based on transition metals give 21% against 28%, with 83% of clearly different pairs in the right order, where our bar is 85%. All ten that measure over 300 µΩ cm came out at 0.4 to 0.7 of that. Only one of the 93 held nitrogen, and none was a boride or phosphide of an early transition metal.", "cautions": ["Some of these results are doubtful; see the notes after them."], "at_300_k_microohm_cm": 93.2, "at_other_broadenings_microohm_cm": {"0.05 eV": 97.5, "0.2 eV": 97.4, "0.4 eV": 125.0}, "notes_on_the_results": {"cautions": ["In this cell, the program found no broadening at which the conductivity is level at 300 K.", "Among the 16 checked alloys that were calculated at under 100 µΩ cm, one constant did nearly as well as this method (27% against 24%), and so good a conductor can need a larger cell."]}}, "density_of_states": {"method": "Our sums over the same levels, in r²SCAN without spin, by our plane-wave PAW DFT code, each broadened by exp(−x²/s²) with s = 0.15 eV, and counting both spins.", "known_error": "It wasn't checked against measurements. A measured Sommerfeld coefficient is larger than the bare one, by the electrons' coupling to vibrations and spins.", "at_the_fermi_level_per_ev_and_atom": 0.41}, "run_times": ["r²SCAN ground state and Kubo–Greenwood sums in our DFT code (100 atoms): 234 s on 16 vCPUs (AMD EPYC)."]}